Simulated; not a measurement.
{"material": "amorphous SiO₂/largely crystalline HfO₂ with an oxide layer of Rb, at 10.9×10¹⁴ cations/cm²", "family": "thinner and thicker dipole layers between amorphous silica and largely crystalline hafnia", "design": {"dopant": "Rb", "codopant": null, "share": 50, "cations": 12}, "added_cations_1e14_per_cm2": {"Rb": 10.88}, "method": "Learned potentials made this structure. NEP89 quenched the two films, and PET-MAD relaxed them, and then, with every mass set to 25 u, melted the middle of the stack at 5000 K, held it at 3200 K for 4.5 ps, cooled it to 1400 K in 9 ps and then to 100 K, and relaxed it. r²SCAN at 500 eV (PAW, Γ point, dipole correction) then relaxed it for up to 12 steps, towards 0.12 eV/Å. Atoms tagged 0 stayed where the potentials put them, and those tagged 2 moved as one body. The undoped stacks' and crystalline oxides' values were calculated beforehand in the DFT code, with the same PAW files. A threshold shift is the vacuum step of a blank, which is the same stack with a layer of HfO₂, less this stack's. The blank's layer has as many cations as this one. What HSE06 adds to the blank is taken from a blank with eight. No cell was tested for whether bonds still join the silica to the hafnia.", "check_against_measurements": "At this dose the method failed its check. With La, Al and Y, mean shifts from the blank were 0.37 V off, where predicting no shift gives 0.29, though the three came out in the measured order. From the stack with no layer, which wasn't the check's zero, they were 0.20 V off. The measured values were interpolated or scaled from other doses, and the other elements and quantities are unchecked at this one. No measured shift was compared for Rb.", "limits": "There is no silicon channel, gate metal or fixed charge, and the layer was put at the interface by hand. The potentials have no explicit long-range electrostatics. PET-MAD's energies favour large dipoles more than r²SCAN's do, so it probably exaggerates differences between layers. The slab's free faces can set its gap. The melt's height is fixed by an assumed volume for each oxide, which the added thickness mostly repeats.", "note": "This is one small glass. Its step scatters from glass to glass by 0.6 to 1.2 V, depending on the layer, so only the mean of many is a prediction. A state's shares are as the DFT code divides it among the atoms, and another division would give other shares.", "zero_of_the_shifts": "The blank only adds HfO₂ to HfO₂, which should shift nothing, yet its vacuum step lies 0.41 ± 0.05 V from that of the stack with no layer, for an unknown cause. So the zero of these shifts is unsure by about that much, and those from the blank were mostly more negative than the measured ones.", "threshold_shift_of_all_cells_V": {"mean": -2.973, "standard_error": 0.124, "cells": 98, "mean_from_the_stack_with_no_layer": -2.576}, "r2SCAN": {"vacuum_step_hafnia_less_silica_eV": 0.059, "slab_gap_eV": 3.414, "highest_filled_state_shares": {"O": 0.94, "Si": 0.04, "Hf": 0.0, "Rb": 0.02}, "lowest_empty_state_shares": {"O": 0.55, "Si": 0.27, "Hf": 0.0, "Rb": 0.18}, "threshold_shift_V": -1.157, "largest_force_left_eV_per_angstrom": 0.084, "dopants": {"Rb": {"effective_coordination_number": 5.62, "oxygen_bond_angstrom": 2.915, "share_of_its_oxygens_on_Si": 0.73, "share_of_its_oxygens_on_Hf": 0.34}}, "Si_O_Si_bridges": 43, "oxygens_on_one_Si": 11, "O_O_bonds": 0}, "structure_from_the_learned_potentials": {"cell_angstrom": [10.5, 10.5, 31.0], "elements": "O O Si O Si Si Si O O O O Si O O O O O O O Si O Si O Si O Si Si O O Si O Si O O O O O Si O O Si O Si Si O O Si O O O O Si Si O O O Si O Si O O O O O O O O Si O Si Si O O O O O Hf O O Hf Hf Hf O O Hf O O O O O Hf O O Hf Hf Hf Hf O O O O O Hf O Hf O O O Hf O O O O O O O Hf Hf Hf Hf Hf O Hf Hf O O O O O O Hf O O Hf O O O Hf O O Hf O O O Rb Rb O Rb Rb O Rb Rb O Rb Rb Rb Rb Rb O O O Rb", "tags": "101011100100100101101010100100100100001110111010000001001110011101100010112121111111211222211212121111211221211222221111112121111111211112211111111111111111111111", "positions_angstrom": [[2.965, 1.581, 9.932], [4.858, 1.587, 7.539], [4.91, 6.795, 9.48], [4.294, 5.002, 6.618], [1.598, 2.628, 10.363], [3.538, 4.84, 11.642], [3.495, 8.187, 15.815], [9.667, 4.363, 6.022], [8.791, 8.791, 8.165], [2.297, 3.819, 11.196], [9.619, 6.216, 7.685], [8.195, 3.984, 6.643], [4.008, 5.717, 10.326], [8.882, 0.385, 5.071], [7.023, 5.058, 6.287], [0.522, 3.06, 9.212], [2.601, 3.229, 5.806], [4.71, 4.081, 12.359], [8.914, 2.356, 10.57], [2.325, 1.642, 5.907], [0.108, 6.558, 16.9], [7.65, 1.052, 5.916], [8.842, 7.921, 12.206], [9.894, 7.629, 8.422], [7.031, 6.811, 13.685], [5.708, 5.776, 6.874], [1.197, 8.036, 6.146], [0.953, 7.625, 12.43], [0.794, 8.129, 7.743], [0.125, 5.529, 6.592], [5.548, 7.898, 10.388], [8.999, 10.402, 8.171], [2.305, 1.253, 7.51], [8.793, 0.77, 12.468], [0.942, 1.291, 5.164], [7.701, 0.554, 7.468], [5.988, 5.991, 8.462], [3.509, 1.893, 8.417], [0.091, 9.845, 11.516], [0.725, 5.739, 14.387], [7.594, 0.516, 13.612], [0.524, 9.231, 5.293], [10.245, 8.27, 11.518], [8.181, 7.863, 13.724], [8.969, 4.914, 15.597], [8.339, 3.732, 8.24], [9.972, 6.117, 15.46], [3.242, 3.494, 8.426], [4.696, 9.592, 6.983], [5.389, 7.23, 6.213], [7.774, 2.646, 5.864], [4.857, 0.524, 6.281], [4.173, 8.086, 6.89], [9.473, 4.906, 10.434], [3.883, 7.493, 8.384], [3.593, 0.827, 5.298], [9.419, 3.59, 9.604], [2.844, 7.969, 17.347], [1.723, 6.704, 13.533], [1.544, 5.079, 7.252], [6.196, 0.616, 5.383], [0.745, 1.673, 11.386], [2.843, 5.884, 12.724], [10.27, 7.659, 10.002], [0.556, 6.672, 5.525], [9.244, 0.185, 9.701], [7.93, 1.434, 14.873], [10.387, 0.167, 5.651], [2.803, 8.039, 6.03], [2.924, 4.26, 7.021], [9.728, 0.906, 11.129], [10.269, 0.291, 7.261], [7.315, 4.606, 19.439], [8.474, 1.015, 23.084], [6.093, 4.504, 24.106], [0.841, 4.47, 21.942], [1.818, 6.251, 25.082], [5.044, 6.301, 22.73], [1.798, 9.299, 19.384], [1.325, 6.276, 21.38], [5.307, 4.6, 19.718], [2.423, 10.216, 17.509], [3.346, 9.845, 15.727], [8.485, 8.003, 23.144], [9.503, 1.002, 24.86], [7.37, 2.758, 21.508], [2.471, 1.614, 17.685], [6.092, 1.004, 24.113], [8.289, 2.752, 25.207], [3.148, 8.002, 25.044], [6.981, 6.257, 23.487], [6.137, 0.556, 12.964], [1.757, 6.633, 19.436], [1.818, 9.748, 25.086], [4.076, 7.987, 23.203], [6.982, 2.753, 23.488], [0.455, 7.943, 18.283], [8.287, 6.246, 25.203], [4.506, 6.041, 18.703], [9.243, 8.322, 19.191], [0.316, 8.07, 21.705], [9.842, 6.044, 20.573], [9.505, 4.503, 24.847], [2.606, 0.944, 21.311], [3.562, 1.808, 19.467], [3.144, 1.0, 25.033], [0.067, 2.744, 24.144], [4.982, 2.772, 22.938], [6.982, 9.754, 23.491], [8.489, 4.514, 23.072], [2.541, 6.302, 23.172], [8.287, 9.748, 25.213], [0.066, 6.25, 24.147], [0.066, 9.748, 24.156], [6.091, 8.004, 24.114], [0.778, 4.497, 25.92], [4.118, 4.541, 23.199], [4.037, 1.054, 23.024], [5.883, 10.152, 20.261], [8.582, 4.497, 20.961], [1.104, 2.572, 21.466], [7.445, 6.333, 21.484], [9.504, 8.002, 24.856], [8.833, 7.781, 21.09], [3.146, 4.504, 25.032], [3.087, 7.981, 21.276], [2.02, 3.02, 19.862], [2.575, 9.689, 23.197], [0.59, 9.545, 17.1], [3.992, 4.509, 21.168], [3.679, 7.755, 19.294], [5.091, 9.705, 22.42], [0.778, 1.002, 25.929], [8.572, 1.17, 20.974], [9.369, 7.509, 14.814], [7.59, 9.67, 21.459], [0.038, 0.544, 21.277], [1.817, 2.749, 25.08], [0.777, 7.997, 25.928], [4.952, 7.628, 15.733], [1.548, 9.684, 21.367], [9.704, 2.832, 20.457], [2.466, 7.675, 14.615], [2.488, 2.685, 23.156], [6.213, 10.361, 16.508], [9.564, 3.67, 13.117], [7.814, 9.41, 14.116], [7.071, 5.495, 11.258], [8.694, 2.71, 17.295], [5.571, 8.28, 19.66], [4.989, 8.4, 12.992], [2.292, 9.294, 9.816], [4.766, 3.117, 18.601], [2.166, 4.544, 17.53], [6.429, 0.041, 10.286], [7.175, 6.941, 17.53], [5.89, 4.822, 14.859], [3.784, 1.685, 13.206], [4.988, 1.296, 20.889], [4.152, 10.307, 18.816], [7.415, 0.655, 19.4], [0.224, 10.068, 14.482]]}, "structure_after_r2SCAN": {"cell_angstrom": [10.5, 10.5, 31.0], "elements": "O O Si O Si Si Si O O O O Si O O O O O O O Si O Si O Si O Si Si O O Si O Si O O O O O Si O O Si O Si Si O O Si O O O O Si Si O O O Si O Si O O O O O O O O Si O Si Si O O O O O Hf O O Hf Hf Hf O O Hf O O O O O Hf O O Hf Hf Hf Hf O O O O O Hf O Hf O O O Hf O O O O O O O Hf Hf Hf Hf Hf O Hf Hf O O O O O O Hf O O Hf O O O Hf O O Hf O O O Rb Rb O Rb Rb O Rb Rb O Rb Rb Rb Rb Rb O O O Rb", "tags": "101011100100100101101010100100100100001110111010000001001110011101100010112121111111211222211212121111211221211222221111112121111111211112211111111111111111111111", "positions_angstrom": [[2.945, 1.569, 9.92], [4.858, 1.587, 7.539], [4.911, 6.796, 9.475], [4.294, 5.002, 6.618], [1.58, 2.622, 10.356], [3.502, 4.859, 11.627], [3.404, 8.316, 15.7], [9.667, 4.363, 6.022], [8.791, 8.791, 8.165], [2.302, 3.811, 11.161], [9.619, 6.216, 7.685], [8.195, 3.984, 6.643], [3.99, 5.734, 10.315], [8.882, 0.385, 5.071], [7.023, 5.058, 6.287], [0.514, 3.056, 9.195], [2.601, 3.229, 5.806], [4.682, 4.143, 12.372], [8.906, 2.386, 10.557], [2.325, 1.642, 5.907], [-0.03, 6.697, 16.809], [7.65, 1.052, 5.916], [8.748, 8.009, 12.133], [9.894, 7.629, 8.422], [6.915, 6.906, 13.598], [5.708, 5.776, 6.874], [1.197, 8.036, 6.146], [0.878, 7.654, 12.383], [0.794, 8.129, 7.743], [0.125, 5.529, 6.592], [5.564, 7.908, 10.357], [8.999, 10.402, 8.171], [2.305, 1.253, 7.51], [8.745, 0.8, 12.438], [0.942, 1.291, 5.164], [7.701, 0.554, 7.468], [5.988, 5.991, 8.462], [3.509, 1.893, 8.417], [0.05, 9.879, 11.475], [0.612, 5.8, 14.342], [7.45, 0.581, 13.479], [0.524, 9.231, 5.293], [10.178, 8.311, 11.488], [8.064, 7.958, 13.64], [8.81, 5.051, 15.51], [8.339, 3.732, 8.24], [9.844, 6.23, 15.384], [3.242, 3.494, 8.426], [4.696, 9.592, 6.983], [5.389, 7.23, 6.213], [7.774, 2.646, 5.864], [4.857, 0.524, 6.281], [4.173, 8.086, 6.89], [9.486, 4.935, 10.404], [3.883, 7.493, 8.384], [3.593, 0.827, 5.298], [9.423, 3.607, 9.596], [2.739, 8.135, 17.209], [1.637, 6.731, 13.485], [1.544, 5.079, 7.252], [6.196, 0.616, 5.383], [0.716, 1.692, 11.38], [2.738, 5.885, 12.676], [10.254, 7.667, 9.994], [0.556, 6.672, 5.525], [9.198, 0.218, 9.688], [7.67, 1.555, 14.724], [10.387, 0.167, 5.651], [2.803, 8.039, 6.03], [2.924, 4.26, 7.021], [9.695, 0.934, 11.113], [10.269, 0.291, 7.261], [7.225, 4.803, 19.222], [8.324, 1.221, 22.882], [5.947, 4.711, 23.904], [0.686, 4.667, 21.715], [1.672, 6.458, 24.88], [4.897, 6.509, 22.534], [1.68, 9.482, 19.203], [1.159, 6.496, 21.211], [5.217, 4.766, 19.518], [2.302, 10.385, 17.34], [3.234, 9.963, 15.547], [8.328, 8.205, 22.946], [9.357, 1.209, 24.658], [7.234, 2.981, 21.304], [2.355, 1.784, 17.46], [5.945, 1.211, 23.911], [8.143, 2.959, 25.005], [3.002, 8.209, 24.842], [6.835, 6.463, 23.285], [6.049, 0.577, 12.721], [1.634, 6.823, 19.282], [1.672, 9.955, 24.884], [3.937, 8.194, 23.014], [6.835, 2.96, 23.286], [0.314, 8.127, 18.162], [8.141, 6.453, 25.001], [4.391, 6.218, 18.545], [9.08, 8.541, 18.998], [0.153, 8.31, 21.506], [9.702, 6.276, 20.385], [9.359, 4.709, 24.645], [2.486, 1.144, 21.095], [3.447, 2.016, 19.258], [2.998, 1.207, 24.831], [-0.08, 2.951, 23.942], [4.838, 2.969, 22.775], [6.835, 9.961, 23.289], [8.349, 4.727, 22.872], [2.396, 6.498, 22.973], [8.14, 9.955, 25.011], [-0.08, 6.456, 23.945], [-0.081, 9.955, 23.954], [5.944, 8.211, 23.912], [0.632, 4.704, 25.718], [3.982, 4.742, 23.008], [3.887, 1.264, 22.839], [5.74, 10.364, 20.075], [8.474, 4.702, 20.767], [0.975, 2.772, 21.242], [7.297, 6.526, 21.278], [9.357, 8.209, 24.654], [8.672, 7.996, 20.898], [3.0, 4.711, 24.83], [2.954, 8.191, 21.1], [1.898, 3.216, 19.642], [2.433, 9.903, 23.006], [0.465, 9.694, 16.942], [3.928, 4.651, 20.971], [3.573, 7.937, 19.14], [4.948, 9.915, 22.214], [0.632, 1.209, 25.727], [8.442, 1.381, 20.78], [9.266, 7.619, 14.711], [7.457, 9.884, 21.265], [-0.092, 0.757, 21.083], [1.671, 2.956, 24.878], [0.631, 8.203, 25.726], [4.871, 7.775, 15.635], [1.419, 9.898, 21.18], [9.57, 3.033, 20.242], [2.397, 7.713, 14.529], [2.339, 2.892, 22.946], [6.168, 10.388, 16.438], [9.354, 3.651, 13.154], [7.676, 9.497, 14.036], [7.066, 5.499, 11.256], [8.337, 2.877, 17.206], [5.467, 8.485, 19.464], [4.889, 8.489, 12.901], [2.35, 9.223, 9.943], [4.657, 3.318, 18.364], [2.055, 4.754, 17.376], [6.357, 0.076, 10.137], [7.097, 7.082, 17.39], [5.725, 5.004, 14.876], [3.792, 1.775, 13.326], [4.874, 1.531, 20.674], [4.026, 10.504, 18.635], [7.28, 0.861, 19.209], [0.098, 10.203, 14.376]]}, "run_times": ["melt and quench of 2 cells with the learned potential PET-MAD, 64 runs (162 atoms): 3,650 to 7,437 s each on 4 vCPUs (AMD EPYC).", "r²SCAN relaxation, 106 runs (162 atoms): 187 to 972 s each on 16 vCPUs (AMD EPYC, Intel Xeon).", "HSE06 single point, 4 runs (162 atoms): 448 to 1,031 s each on 16 vCPUs (AMD EPYC, Intel Xeon).", "r²SCAN relaxation (162 atoms): 435 s on 16 vCPUs (AMD EPYC)."]}